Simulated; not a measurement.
{"formula": "Zn3P2S8", "space_group": "P-4n2", "property": "the gap, split-off energies, and Rashba and valley splittings of an insulator", "method": {"name": "a study of the band edges with spin–orbit coupling, starting from the crystal as relaxed in r²SCAN", "program": "dft", "settings": {"functional": "r2SCAN"}, "run_in": "r²SCAN with spin–orbit coupling", "as_run": ["The DFT code calculated the crystal again in r²SCAN with spin–orbit coupling, self-consistently and with no atom moved."], "in_general": "The DFT code finds the band edges self-consistently with spin–orbit coupling, on the ground state's structure. A Rashba or other linear coefficient is half the slope at which the spins' branches part, from where time reversal joins them. In r²SCAN, split-off energies lie typically 5% under the measurements in Carrier and Wei (arXiv:cond-mat/0403409). One giant Rashba splitting matches Sakano's photoemission (arXiv:1205.3005). The gaps are too narrow. The DFT code gives the levels and spins. Our own scripts take their differences and slopes, and take the crystal field out of a split-off energy by Hopfield's model."}, "notes": ["The DFT code calculated the crystal again in r²SCAN with spin–orbit coupling, self-consistently and with no atom moved."], "structure": {"cell": {"a": 7.833, "c": 9.096}, "sites": [["Zn", "2a", 0, 0, 0], ["Zn", "4h", 0, 0.5, 0.0154], ["P", "4f", 0.2423, 0.2577, 0.25], ["S", "8i", 0.0235, 0.7485, 0.8622], ["S", "8i", 0.0312, 0.237, 0.3749]], "relaxed_in": "r²SCAN", "starting_structure": "a measured one from the Crystallography Open Database"}, "values": {"band_gap_with_spin–orbit_coupling_in_r²SCAN_in_eV": 2.72, "split-off_energy_of_the_valence_edge_in_r²SCAN_in_eV": null, "spin_splitting_at_the_valence_edge_in_r²SCAN_in_meV": 0, "linear_coefficient_of_the_valence_edge's_spin_splitting_in_r²SCAN_in_eV_Å": 0.01, "share_of_Rashba's_pattern_in_the_valence_edge's_spins_in_r²SCAN_in_%": 0, "share_of_the_valence_edge's_spins_on_one_axis_in_r²SCAN_in_%": null, "overall_share_of_the_valence_edge's_spins_on_one_axis_in_r²SCAN_in_%": null, "split-off_energy_of_the_conduction_edge_in_r²SCAN_in_eV": null, "spin_splitting_at_the_conduction_edge_in_r²SCAN_in_meV": 0, "linear_coefficient_of_the_conduction_edge's_spin_splitting_in_r²SCAN_in_eV_Å": 0.02, "share_of_Rashba's_pattern_in_the_conduction_edge's_spins_in_r²SCAN_in_%": 0, "share_of_the_conduction_edge's_spins_on_one_axis_in_r²SCAN_in_%": null, "overall_share_of_the_conduction_edge's_spins_on_one_axis_in_r²SCAN_in_%": null, "valley_splitting_of_the_valence_edge_in_r²SCAN_in_meV": 0}, "notes_on_the_results": {"notes": ["Band gap with the coupling: 2.72 eV, direct, at Γ, against 2.72 eV without it.", "Without the coupling, neither edge is a threefold level that lies clear of the other bands, so no split-off energy is given.", "Spins at the valence edge: the band's two branches lie within 1 meV of each other. Near Γ they have no splitting that is linear in k, or one with a coefficient under 0.05 eV Å. The fit gives about 0.012, which is too small for this tool to resolve.", "Spins at the conduction edge: the band's two branches lie within 1 meV of each other. Near Γ they have no splitting that is linear in k, or one with a coefficient under 0.05 eV Å. The fit gives about 0.019, which is too small for this tool to resolve."]}, "run_times": {"this_calculation": ["r²SCAN+SOC single point with band energies (26 atoms, 3×3×3 k-mesh, with a search for the band edges over many further k-points): 1.9 min on 16 vCPUs (AMD EPYC)."]}}